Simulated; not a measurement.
{"formula": "Pd5Zn2In", "space_group": "I4/mmm", "property": "relaxed structure and formation energy", "method": {"name": "r²SCAN", "program": "dft", "known_error": "On alloys and other crystals with few anions or none in our tests, it missed measured formation enthalpies by 0.05 eV per atom and volumes by 1.5% on average. Its competing phases and elements may have used any of our builds. Put on one zero, their energies agreed within 0.13 meV per atom in nine of ten, but about one magnetic run in fifty ended in another state."}, "notes": ["A learned potential took the relaxation's first steps, and DFT finished it. No distortion of lower symmetry was looked for, except any that an order of spins or orbitals brings, so the crystal may be unstable against one.", "The hull is built from a list of measured and predicted phases of these elements, in the same method. Most of those were relaxed by a learned potential and then loosely by DFT, which in a few left the potential's cell as it was.", "In our tests the cohesive energies of 22 transition metals missed by 0.4 eV per atom on average, and a compound carries its elements' errors in proportion.", "The states at the Fermi level are averaged over about 0.1 eV.", "A label such as Pd1 counts that element's sites, in the structure's order.", "The formation energy is relative to fcc Pd (ferromagnetic in r²SCAN, unlike the real metal; the moments lower that metal by about 10 meV per Pd atom), hcp Zn and tetragonal In.", "Our list of phases has no other structure of this formula, so none was compared."], "values": {"formation_energy_eV_per_atom": -0.565, "energy_above_hull_meV_per_atom": 0, "cohesive_energy_eV_per_atom": 3.8, "band_gap_eV": 0.0, "states_at_fermi_level_per_eV_per_atom": 0.28, "unenhanced_sommerfeld_coefficient_mJ_per_K2_per_mol_of_atoms": 0.65, "density_g_per_cm3": 10.81, "volume_Å3_per_atom": 14.94, "magnetic_order": "none", "dimensions_of_bonding": 3, "is_polar": false, "nearest_neighbours_Å": {"Pd–Zn": 2.59, "Pd–In": 2.83, "Pd–Pd": 2.83}, "neighbours": {"Pd1": "8 Pd at 2.83 Å and 4 In at 2.90 Å [cuboctahedron]", "Pd2": "4 Zn (2 at 2.59 and 2 at 2.61 Å), 6 Pd (2 at 2.83 and 4 at 2.90 Å) and 2 In at 2.83 Å", "Zn": "8 Pd (4 at 2.59 and 4 at 2.61 Å) and 4 Zn at 2.90 Å [distorted cuboctahedron]", "In": "12 Pd (8 at 2.83 and 4 at 2.90 Å) [cuboctahedron]"}, "shortest_distances_of_other_pairs_Å": {"Zn–In": 3.58}, "lowest_mixture_of_other_formulas": [{"formula": "Pd3In", "space_group": "I4/mmm", "share_of_atoms": 0.5, "formation_energy_eV_per_atom": -0.503, "structure_is_from": "the Materials Project"}, {"formula": "PdZn", "space_group": "P4/mmm", "share_of_atoms": 0.5, "formation_energy_eV_per_atom": -0.596, "structure_is_from": "the Materials Project"}], "energy_above_that_mixture_meV_per_atom": -15}, "structure": {"cell": {"a": 4.094, "c": 14.259}, "sites": [["Pd", "2a", 0, 0, 0], ["Pd", "8g", 0, 0.5, 0.1374], ["Zn", "4e", 0, 0, 0.2486], ["In", "2b", 0, 0, 0.5]], "relaxed_in": "r²SCAN", "before_relaxation": {"source": "a guess, made by putting other elements into another crystal's structure, and relaxing or resizing it with learned potentials", "space_group": "I4/mmm", "cell": {"a": 4.088, "c": 14.325}, "sites": [["Pd", "2a", 0, 0, 0], ["Pd", "8g", 0, 0.5, 0.1378], ["Zn", "4e", 0, 0, 0.2489], ["In", "2b", 0, 0, 0.5]]}}, "notes_on_the_results": {"notes": ["The relaxed crystal is itself among the listed phases, one built by analogy with a form of Pd₅Zn₂Tl.", "No lower state came from starting with parallel or opposed spins."]}, "run_times": {"relaxation_and_ground_state": ["The learned potential PET-MAD, first guess at the structure, which DFT may not use (8 atoms): 16 s on 4 vCPUs (AMD EPYC).", "r²SCAN single point, 7 runs: from 8 s (8 atoms, 288 k-points, light settings) to 26 s (16 atoms, 144 k-points, spin-polarised, light settings) on 4 vCPUs (AMD EPYC), summing to 93 s.", "r²SCAN single point, 2 runs (16 atoms, 144 k-points, spin-polarised, light settings): 12 to 15 s each on 16 vCPUs (AMD EPYC).", "r²SCAN relaxation (8 atoms, 400 k-points, 7 steps): 17 s on 4 vCPUs (AMD EPYC).", "r²SCAN relaxation (8 atoms, 800 k-points, 5 steps): 9 s on 16 vCPUs (AMD EPYC).", "r²SCAN single point with band energies (8 atoms, 400 k-points, bands at 172 k-points): 22 s on 4 vCPUs (AMD EPYC).", "Together these used 19 vCPU-minutes."]}}